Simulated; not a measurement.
{"material": "amorphous In₅₃Ga₄₇ oxide", "family": "amorphous oxide semiconductors", "design": {"base": "Ga", "second": "In", "second_percent": 53, "third": null, "third_percent": 0, "fourth": null, "fourth_percent": 0}, "nominal_atomic_percent": {"Ga": 18.8, "In": 21.2, "O": 60.0}, "method": "One cell of this glass, which learned potentials quenched from the melt and DFT then relaxed. One cell's values scatter about the glass's. Springs kept the hot anions from pairing. So fast a quench leaves more disorder than a real glass has, and the composition may really crystallise or unmix. VASP then calculated the cells in r²SCAN+rVV10 at one k-point, without spin. A cell counts as relaxed if no force is over 0.15 eV/Å. A learned potential proposes how the ions follow a strain or a field, and directions in which it slides are pinned. That can leave one cell's modulus a fifth too high. The moduli are Voigt's averages, an upper bound. Neighbours are counted within 1.32 times the cation's usual distance to its three nearest anions, and their means are over the cations. The mean bond length averages each kind of bond's median. The formation energy is from the elements' crystals and molecules, whose runs had their own cutoff and k-meshes, with no correction. The electrons' responses are plain r²SCAN's. The spectrum is of independent electrons on a finer mesh, with the empty bands raised by HSE06's shift. Tauc's line is fitted where α is 30,000 to 200,000 per cm, and no gap is given where it ends well below the cells' lowest transitions. The index is at 633 nm, from ε∞ in a finite field, with that spectrum's dispersion.", "check_against_measurements": {"summary": "Against measurements on dense films and bulk glasses of oxides and oxynitrides, this method's mean error, and its root-mean-square error in a change, were: density 1% low and 5% (45 cases); Young's modulus 18% low and 21% (29 cases); index 1% high and 3% (34 cases); dielectric constant κ 3% low and 37% (76 cases); Tauc gap 13% low and 23% (31 cases, and 1 with no value). Over amorphous materials of all sorts, they were 1% high and 2% for 50 bond lengths, and 1% high and 13% for 53 coordination numbers. No formation energy or thermal conductivity was compared.", "properties": {"density": {"bar": "met", "least_change_taken_as_resolved": "12%"}, "Young's modulus": {"bar": "missed, with an error in a change of 21% (23% among films), against a bar of 11% and 64% for predicting no change", "least_change_taken_as_resolved": "26%"}, "refractive index": {"bar": "missed, with an error in a change of 4.1% among films, against a bar of 3.5% and 19% for predicting no change", "least_change_taken_as_resolved": "7%"}, "dielectric constant κ": {"bar": "missed, with an error in a change of 37% (45% among films), against a bar of 15% and 90% for predicting no change", "least_change_taken_as_resolved": "57%"}, "mean bond length": {"bar": "missed, with an error in a change of 2.7% among films, against a bar of 2% and 22% for predicting no change", "least_change_taken_as_resolved": "4%"}, "mean coordination number": {"bar": "missed, with an error in a change of 13% (15% among films), against a bar of 10% and 69% for predicting no change", "least_change_taken_as_resolved": "17%"}}}, "atoms_in_the_cell": {"Ga": 19, "In": 21, "O": 60}, "density_g_per_cm3": 6.202, "youngs_modulus_gpa": 120.637, "mean_coordination": 5.225, "mean_bond_length_angstrom": 2.062, "formation_energy_ev_per_atom": -1.895, "bulk_modulus_gpa": 115.796, "shear_modulus_gpa": 45.476, "failures": [], "structure_from_the_learned_potential": {"cubic_cell_side_angstrom": 10.815, "positions_angstrom": {"Ga": [[7.042, 3.727, 2.498], [8.836, 1.289, 4.328], [6.669, 7.641, 4.285], [5.543, 10.727, 5.589], [8.623, 10.074, 6.676], [8.906, 9.813, 1.011], [0.691, 8.686, 2.809], [9.222, 4.042, 5.1], [4.796, 4.47, 0.112], [10.679, 2.031, 7.212], [2.85, 9.269, 0.334], [3.747, 3.563, 2.59], [7.825, 5.027, 10.555], [6.219, 2.793, 5.248], [6.785, 1.828, 10.751], [8.317, 7.765, 9.443], [0.211, 8.321, 8.126], [9.858, 0.249, 9.528], [7.165, 5.635, 6.98]], "In": [[2.061, 5.127, 7.555], [1.586, 3.154, 10.04], [3.181, 8.317, 6.044], [3.857, 1.209, 10.685], [5.533, 10.541, 2.676], [4.481, 5.361, 5.502], [4.263, 6.918, 9.213], [10.06, 6.944, 5.478], [9.021, 6.613, 2.204], [0.567, 10.239, 5.354], [4.793, 2.991, 8.063], [5.53, 10.14, 8.55], [3.793, 7.0, 2.431], [1.994, 0.135, 8.339], [0.967, 6.77, 0.064], [3.171, 2.021, 5.212], [0.942, 1.116, 2.147], [0.865, 4.33, 2.778], [10.034, 5.234, 8.401], [9.427, 2.557, 0.755], [6.144, 7.979, 0.836]], "O": [[4.665, 6.346, 0.411], [7.244, 9.581, 1.702], [0.057, 5.875, 1.63], [8.571, 9.515, 9.947], [10.175, 7.171, 9.469], [2.992, 2.034, 8.861], [5.372, 4.135, 1.917], [8.274, 4.754, 1.629], [4.39, 9.01, 1.472], [9.338, 10.417, 4.965], [7.709, 6.114, 8.686], [0.395, 1.657, 9.106], [7.892, 6.898, 0.294], [3.587, 6.631, 7.24], [9.359, 8.401, 7.103], [5.938, 6.963, 2.746], [1.439, 1.157, 6.328], [1.318, 5.131, 9.545], [2.286, 0.193, 0.811], [6.16, 4.089, 6.753], [4.249, 0.444, 4.227], [3.609, 7.03, 4.532], [2.789, 5.157, 2.599], [9.377, 2.386, 5.826], [3.627, 10.173, 9.558], [10.003, 2.055, 3.131], [5.634, 1.359, 9.276], [0.563, 6.623, 7.183], [6.061, 9.352, 4.378], [1.527, 9.251, 6.958], [2.486, 7.828, 9.912], [5.956, 8.259, 9.442], [0.494, 9.754, 9.301], [6.871, 10.303, 6.956], [9.362, 4.198, 10.039], [0.623, 2.985, 1.08], [8.906, 5.319, 6.46], [6.176, 6.655, 5.822], [6.457, 3.781, 10.294], [2.245, 2.596, 3.329], [5.45, 1.042, 1.097], [8.437, 1.482, 9.991], [1.964, 8.029, 1.645], [8.469, 7.222, 4.106], [3.392, 3.213, 0.589], [0.363, 3.809, 7.351], [10.121, 0.37, 0.796], [5.055, 1.71, 6.371], [7.607, 2.195, 1.655], [0.667, 8.13, 4.564], [4.277, 9.879, 6.799], [9.969, 8.5, 1.796], [6.978, 1.221, 4.522], [10.478, 5.069, 4.297], [3.259, 3.874, 6.459], [4.179, 4.735, 9.119], [9.746, 0.381, 7.588], [1.213, 10.361, 3.41], [7.515, 3.882, 4.293], [4.7, 3.536, 4.323]]}}, "structure_relaxed_by_dft": {"cubic_cell_side_angstrom": 10.793, "positions_angstrom": {"Ga": [[7.031, 3.689, 2.501], [8.811, 1.295, 4.303], [6.657, 7.622, 4.28], [5.513, 10.708, 5.59], [8.605, 10.047, 6.647], [8.881, 9.799, 1.019], [0.682, 8.67, 2.796], [9.214, 4.029, 5.094], [4.781, 4.465, 0.104], [10.664, 2.028, 7.2], [2.831, 9.247, 0.32], [3.747, 3.55, 2.575], [7.805, 5.017, 10.516], [6.209, 2.787, 5.245], [6.774, 1.809, 10.745], [8.268, 7.759, 9.424], [0.223, 8.307, 8.12], [9.85, 0.252, 9.518], [7.145, 5.62, 6.973]], "In": [[2.081, 5.124, 7.547], [1.576, 3.153, 10.01], [3.181, 8.313, 6.025], [3.843, 1.203, 10.664], [5.513, 10.528, 2.684], [4.463, 5.352, 5.461], [4.26, 6.916, 9.182], [10.051, 6.929, 5.474], [9.008, 6.564, 2.21], [0.558, 10.221, 5.342], [4.801, 2.976, 8.054], [5.54, 10.113, 8.546], [3.768, 6.99, 2.421], [2.019, 0.121, 8.307], [0.946, 6.764, 0.06], [3.153, 2.019, 5.203], [0.944, 1.129, 2.139], [0.865, 4.31, 2.782], [10.024, 5.229, 8.379], [9.406, 2.583, 0.757], [6.131, 7.953, 0.852]], "O": [[4.647, 6.344, 0.398], [7.206, 9.579, 1.695], [0.065, 5.845, 1.627], [8.548, 9.517, 9.927], [10.133, 7.163, 9.454], [2.993, 2.028, 8.836], [5.376, 4.138, 1.903], [8.283, 4.693, 1.612], [4.375, 8.992, 1.472], [9.306, 10.389, 4.927], [7.666, 6.08, 8.691], [0.397, 1.658, 9.084], [7.878, 6.879, 0.314], [3.595, 6.63, 7.213], [9.334, 8.372, 7.093], [5.926, 6.924, 2.744], [1.439, 1.159, 6.307], [1.324, 5.129, 9.529], [2.26, 0.196, 0.791], [6.143, 4.074, 6.744], [4.202, 0.427, 4.224], [3.589, 7.03, 4.512], [2.787, 5.149, 2.605], [9.331, 2.37, 5.836], [3.642, 10.136, 9.545], [10.005, 2.107, 3.15], [5.63, 1.342, 9.263], [0.582, 6.615, 7.17], [6.037, 9.331, 4.38], [1.525, 9.237, 6.94], [2.467, 7.805, 9.859], [5.994, 8.234, 9.419], [0.519, 9.738, 9.307], [6.857, 10.294, 6.947], [9.355, 4.186, 10.006], [0.631, 2.984, 1.073], [8.892, 5.309, 6.458], [6.154, 6.65, 5.821], [6.438, 3.751, 10.261], [2.237, 2.587, 3.32], [5.415, 1.072, 1.126], [8.427, 1.5, 9.955], [1.952, 8.011, 1.626], [8.461, 7.212, 4.102], [3.38, 3.213, 0.583], [0.377, 3.809, 7.323], [10.094, 0.385, 0.816], [5.042, 1.703, 6.366], [7.607, 2.137, 1.685], [0.673, 8.114, 4.555], [4.25, 9.874, 6.817], [9.939, 8.465, 1.782], [6.945, 1.215, 4.486], [10.464, 5.074, 4.291], [3.241, 3.872, 6.421], [4.171, 4.729, 9.079], [9.753, 0.355, 7.56], [1.191, 10.35, 3.396], [7.502, 3.891, 4.294], [4.699, 3.518, 4.301]]}}, "run_times": ["melt and quench on the learned potential PET-MAD-S 1.6 (with VASP's single points, to correct its pressure), 6 runs (100 atoms): 1,798 to 6,368 s each on 16 vCPUs (AMD EPYC, Intel Xeon).", "r²SCAN+rVV10 relaxation in VASP, 6 runs (100 atoms): 832 to 5,134 s each on 16 vCPUs (AMD EPYC, Intel Xeon).", "r²SCAN response to a field in VASP, 3 runs (100 atoms): 1,247 to 3,886 s each on 16 vCPUs (AMD EPYC, Intel Xeon).", "r²SCAN+rVV10 force constants in VASP, 3 runs (100 atoms): 1,573 to 2,332 s each on 16 vCPUs (AMD EPYC, Intel Xeon).", "r²SCAN+rVV10 elastic constants in VASP, 5 runs (100 atoms): 2,527 to 9,895 s each on 16 vCPUs (AMD EPYC, Intel Xeon).", "HSE06 levels in VASP, 3 runs (100 atoms): 227 to 398 s each on 16 vCPUs (AMD EPYC, Intel Xeon).", "r²SCAN optical spectrum in VASP, 3 runs (100 atoms): 1,424 to 2,402 s each on 16 vCPUs (AMD EPYC, Intel Xeon)."]}